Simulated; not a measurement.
{"film": "amorphous InGaZnO₄", "defect": "an oxygen vacancy", "method": "Plane-wave PAW DFT in VASP 6.6.1, with the potentials In_d, Ga_d_GW, Zn, O and H, at 450 eV, in a periodic amorphous cell of about 72 metal atoms, made self-consistent at the one k-point (¼, ¼, ¼). Each run begins with a rough one in PBEsol, which in a charged cell gives a BRMIX warning, as it starts from neutral atoms. Every run is a single point at a structure that r²SCAN relaxed in our DFT code, in a cell that a learned potential had quenched. A defect's structure is a minimum from a search about one site. It needn't be the lowest there, nor its charge the stable one. The cell has one defect for about 100 O, and a uniform background cancels any charge. Its O are matched to the perfect film's by the least movement, which also names any vacant site, and a distance from the defect is from the nearest of that site and its H. r²SCAN and LAK are meta-GGAs, and HSE06 is a screened hybrid. A quadrupole coupling, as NMR sees it, is C_Q = eQV_zz/h, where V_zz is the largest principal value in size of the electric field gradient at the nucleus, with the atoms at rest and no spin. η is that tensor's asymmetry, from 0 to 1, and near 1 the sign of C_Q means little. Q is 2.85783 for ²H, −25.58 for ¹⁷O, 772 for ¹¹⁵In, 107 for ⁷¹Ga and 122 for ⁶⁷Zn, in mb (Pyykkö, Mol. Phys. 116, 1328, 2018), the last good to 8%. The cores are frozen, so their polarisation is left out. The atoms described are any H, any hydroxyl's O, the nearest metal to any H on metal and, where electrons are trapped, the nearby metal or pair of metals whose spheres gain most s electrons in r²SCAN. Beside an H, those must also match the metals that hold the electrons in our DFT code. If that leaves no O or no metal, the most changed one is added, which is that within 4 Å whose 1s level the defect moves most, up or down. In, Ga and Zn count as bonded to O within 2.65, 2.35 and 2.5 Å, and to H within 2.45, 2.2 and 2.25, and H to O within 1.3.", "film's_making": "The film is modelled by 8 cubic, periodic and stoichiometric cells of 168 atoms, with no surface and no hydrogen of their own. A learned potential cooled each from a melt, at 10 K/ps from 1,900 to 700 K, at no pressure. r²SCAN relaxed the cells to zero pressure, though a cube keeps a shear stress of about 1 GPa, and aged them: it put a vacancy (neutral, and +2) or a proton at each O, or a hydride beside each metal atom, relaxed, undid that and relaxed again, and kept any form that was over 0.04 eV lower with no O–O or metal–metal bond. A wider search can still find lower ones. A sputtered or ALD film isn't made so, and its structure may differ.", "known_errors": "Against PySCF's r²SCAN with all electrons in 11 small molecules, the gradients at In, Ga and Zn were on average 10 to 12% too small with the usual potentials, and 2 to 4% with semicore ones, which free the next s and p shells. With either they were about 4% too small at O, and 3% too large at H. In four cells of amorphous InGaZnO₄, semicore potentials raised In's by 10%, Ga's by 9% and Zn's by 4%. No value here is corrected for that. In five defects' cells with the usual potentials, a cutoff of 600 eV or four k-points moved an element's in r²SCAN by under 1% on average. No larger cell was tried, and no second code has repeated a film.", "lab_check": "Against seven measured couplings of Zn, Ga and O in crystalline oxides and hydroxides, r²SCAN's median miss was 20%, which misses our bar of 15%, LAK's 20% and HSE06's 18%. r²SCAN's were 20 to 26% too small at three Ga, 43% at the one Zn, and up to 17% too large at three O. With semicore potentials, which we tried afterwards, its median miss was 18%. We found none at In or H, or in a film.", "series": "Quadrupole couplings: oxygen vacancies in amorphous InGaZnO₄", "cell": {"name": "cell 3, site 99, from a later search", "atoms_with_no_defect": "In24 Ga24 Zn24 O96", "side_Å": 12.92, "film's_density_g/cm³": 5.84}, "charge": "+2", "metals_about_the_vacant_site_in_the_perfect_film": "InGaZn2", "atoms_within_4_Å_of_the_defect_or_described_below,_by_their_numbers_in_this_cell,_xyz_in_Å": "the vacant site: 0.00 0.00 0.00; O 99: 1.09 -0.53 1.16; Zn 53: 0.42 -1.82 -0.08; O 89: 0.25 -0.62 -1.77; Ga 34: -0.29 0.39 1.98; Zn 54: 1.64 0.65 -1.70; In 17: -1.61 0.36 -1.92; O 90: -0.95 2.05 1.57; O 101: -0.96 2.41 -1.30; O 141: -2.87 0.72 -0.18; O 82: -1.20 -2.72 0.51; O 106: -1.81 -0.55 2.35; Ga 45: -2.09 2.39 0.20; O 76: 1.05 1.23 3.06; O 153: 3.09 -0.79 -1.44; In 2: 2.80 0.34 2.14; O 75: 1.63 -3.02 -0.93; O 93: -2.36 -1.60 -2.16; O 161: 2.74 2.16 -1.04; Ga 31: -2.54 -2.68 -0.73; Zn 64: -3.58 -0.58 1.35; In 22: 1.67 -2.08 -2.87", "about_this_form": ["A wider search in r²SCAN has since found a lower form at this site and charge."], "nuclei": [{"nucleus": "¹⁷O of atom 99", "is": "the most changed O within 4 Å", "neighbours_(and_how_many_O_each_metal_has)": "Ga at 1.85 Å (4 O), Zn at 1.91 Å (4 O), In at 2.16 Å (5 O)", "from_the_defect_Å": 1.68, "in_the_perfect_film": "Zn at 1.93 Å (4 O), Zn at 2.04 Å (5 O), In at 2.12 Å (5 O)", "moved_from_there_Å": 1.35, "in_the_perfect_film_in_r²SCAN": {"C_Q_MHz": 4.27, "η": 0.56}, "C_Q_MHz": {"r²SCAN": 4.27, "LAK": 3.88, "HSE06": 4.52}, "η": {"r²SCAN": 0.71, "LAK": 0.78, "HSE06": 0.69}}, {"nucleus": "¹¹⁵In of atom 17", "is": "the most changed metal within 4 Å", "neighbours": "O at 2.08, 2.10, 2.12, 2.18 and 2.23 Å; nearest metal Ga at 2.98 Å", "from_the_defect_Å": 2.53, "in_the_perfect_film": "O at 2.10, 2.16, 2.17, 2.23, 2.24 and 2.35 Å; nearest metal Zn at 2.97 Å", "moved_from_there_Å": 0.21, "in_the_perfect_film_in_r²SCAN": {"C_Q_MHz": 128, "η": 0.35}, "C_Q_MHz": {"r²SCAN": 221, "LAK": 217, "HSE06": 232}, "η": {"r²SCAN": 0.63, "LAK": 0.64, "HSE06": 0.63}}], "other_atoms_within_4_Å": {"columns": "the atom (and its neighbours), its distance from the defect in Å, C_Q in MHz in the perfect film in r²SCAN, the same here in r²SCAN, LAK and HSE06, and η here in r²SCAN", "rows": ["Zn 53 (4 O) 1.87 17.1 20.6 21.0 20.9 0.57", "O 89 (In2Zn2) 1.89 -3.34 -2.72 -2.53 -2.98 0.85", "Ga 34 (4 O) 2.04 14.7 30.8 30.9 31.8 0.29", "Zn 54 (4 O) 2.45 -14.9 -27.5 -27.7 -28.7 0.87", "O 90 (InGa2) 2.75 4.59 5.41 4.97 5.64 0.15", "O 101 (In2Ga) 2.90 5.88 6.02 5.60 6.28 0.35", "O 141 (InGaZn2) 2.96 -2.95 2.68 2.56 2.82 0.77", "O 82 (Ga2Zn) 3.01 5.86 6.13 5.76 6.31 0.46", "O 106 (Ga2Zn) 3.02 6.21 6.24 5.86 6.44 0.39", "Ga 45 (4 O) 3.19 10.0 10.4 10.3 10.8 0.84", "O 76 (In2GaZn) 3.46 1.93 -1.43 -1.37 -1.47 0.20", "O 153 (In2Zn2) 3.50 3.11 4.02 3.77 4.18 0.09", "In 2 (5 O) 3.54 -162 -181 -178 -191 0.52", "O 75 (InGaZn2) 3.56 3.48 -1.95 -1.83 -2.02 0.53", "O 93 (InGaZn) 3.58 5.50 5.18 4.84 5.39 0.56", "O 161 (InGaZn2) 3.64 1.94 1.89 1.81 1.87 0.21", "Ga 31 (4 O) 3.77 -12.9 -11.3 -11.3 -11.9 0.35", "Zn 64 (5 O) 3.87 10.5 11.9 12.3 12.1 0.49", "In 22 (6 O) 3.92 92 -127 -126 -133 0.30"]}, "run_times": ["r²SCAN ground state, with core levels and field gradients, in VASP, 2 runs (167 to 168 atoms): 440 to 743 s each on 16 vCPUs (AMD EPYC).", "LAK ground state, with core levels and field gradients, in VASP (167 atoms): 536 s on 16 vCPUs (Intel Xeon).", "HSE06 ground state, with core levels and field gradients, in VASP (167 atoms): 2,482 s on 16 vCPUs (Intel Xeon)."]}